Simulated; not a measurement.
{"formula": "Ni7Sb3", "space_group": "C2/m", "property": "optical response and colour of a metal", "method": {"name": "r²SCAN", "program": "dft", "known_error": "In our tests on 21 metals, its reflectance near 633 nm missed the measured one by 4 percentage points in the median, but by 19 to 28 in copper, TiN and AuAl₂, and in an earlier test by 38 in VN."}, "notes": ["The spectrum is that of independent particles, without local fields or spin–orbit coupling. The free electrons' damping isn't calculated, but taken as 0.1 eV. The transitions between bands are smeared by 0.1 eV, and their lifetimes, which would smooth peaks and dips, are left out.", "A reflectance is a flat surface's at normal incidence, and the colour is that of its mirror reflection in daylight. They and ε are means over polarisations. The film is free-standing and has that mean ε, and the sunlight is AM1.5G. The sphere is far smaller than the wavelength, and a value for a range is a mean over photon energy.", "The lowest plasmon is taken as the first energy at which ε₁ rises through zero with an ε₂ under 2, or under 5 if that zero is sharp. The strongest peak of energy loss can lie far higher. Over 8 eV ε₁ often grazes zero, so the plasmon can be many eV wide, and another zero could have counted. Its energy hasn't been tested against measurement."], "values": {"unscreened_plasma_energy_of_free_electrons_eV": 3.27, "least_unscreened_plasma_energy_over_polarisations_eV": 2.73, "polarisation_of_plasmon_and_onset": "in the direction in which the crystal conducts best", "lowest_plasmon_eV": 17.19, "interband_onset_eV": null, "reflectance_percent": {"450 nm": 45, "550 nm": 54, "633 nm": 59, "650 nm": 60}, "permittivity_at_633_nm": {"ε1": -5.5, "ε2": 18}, "interband_ε2": {"0.5 eV": 96, "0.75 eV": 64, "1 eV": 42, "1.25 eV": 33, "1.5 eV": 28, "2 eV": 17, "3 eV": 10, "5 eV": 12}, "plasmonic_quality_−ε1/ε2_at_633_nm": 0.31, "colour_CIELAB": {"L*": 79, "a*": 0, "b*": 9, "C*": 9}, "sunlight_absorbed_by_an_opaque_piece_percent": 40, "daylight_through_a_10_nm_film_percent": 28, "width_of_hyperbolic_range_eV": 0.0, "absorption_of_a_small_sphere_in_water_um2_per_um3": {"400 to 700 nm": 19, "700 to 1350 nm": 4.7}, "mean_interband_ε2_from_800_to_2500_nm": 49}, "structure": {"cell": {"a": 14.138, "b": 3.782, "c": 5.244, "beta": 106.98}, "sites": [["Ni", "2a", 0, 0, 0], ["Ni", "4i", 0.1897, 0, 0.6603], ["Ni", "4i", 0.4023, 0, 0.6795], ["Ni", "4i", 0.4057, 0, 0.1732], ["Sb", "2c", 0, 0, 0.5], ["Sb", "4i", 0.1919, 0, 0.163]], "relaxed_in": "r²SCAN", "starting_structure": "a calculated one from the Alexandria database"}, "ground_state": {"method": "r²SCAN", "program": "dft", "energy_above_hull_meV_per_atom": 120, "magnetic_order": "none"}, "notes_on_the_results": {"notes": ["The free electrons' plasma energy is 3.27 eV (3.5 along b, 3.5 at 23° from c and 2.7 at 40° from a). The plasmon is given for light polarised in the direction in which the crystal conducts best. That polarisation's ε₁ first rises through zero at 2.74 eV, but with an ε₂ of 10 that is too damped to count as a plasmon. The lowest zero that is sharp, or has little loss, is the plasmon at 17.19 eV.", "Up to 8 eV, the mean ε₂ of the transitions between bands has a local peak of 12 at 5.1 eV. For light polarised in the direction in which the crystal conducts best, the ε₂ of the transitions between bands is already over 1 at 0.3 eV, the lowest energy that is looked at, so no onset is given. A clear window, in which it stays under 1 just above the plasmon, is looked for only where the plasmon lies under 5 eV.", "At 633 nm, depending on the polarisation, the reflectance runs from 56 to 61%, a contrast of 5 points.", "The absorption of a small sphere of it in water has no strong, clear peak between 0.5 and 5 eV, but rises to 39 μm² per μm³ by 5 eV. The sphere's plasmon needs ε₁ near −3.5 and a small ε₂.", "From 0.31 eV to 1.41 eV, ε₁ is negative for one polarisation and positive for another, and that is the widest of several such stretches. But to count as hyperbolic it has to be larger in size than ε₂ in both, and no such range is 0.05 eV wide. Within that stretch it comes nearest at 0.40 eV, where ε is −36 + 86i at 10° from c and 48 + 116i nearly perpendicular to the bc plane."]}, "run_times": {"this_property": ["r²SCAN single point with independent-particle optics (10 atoms, 480 k-points, 240-point k-mesh for the optics, 165 bands, k·p interpolation between the k-points): 57 s on 16 vCPUs (Intel Xeon)."]}}